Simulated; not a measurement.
{"formula": "Cu2AuBr4", "space_group": "P-42m", "property": "magnetic ground state among collinear orders", "method": {"name": "r²SCAN+rVV10", "program": "dft", "known_error": "On oxides and halides that come out as metals without a U in our tests, it told rightly whether a magnet has a net moment or is an antiferromagnet in 25 of 44, and gave moments to 32 of 38 that have no magnetic order. Its competing phases and elements may have used any of our builds. Put on one zero, their energies agreed within 0.13 meV per atom in nine of ten, but about one magnetic run in fifty ended in another state."}, "notes": ["The moments are spins alone, and a site's is that within a sphere whose radius is about 0.4 of its atom's shortest bond.", "The values leave out spin–orbit coupling.", "r²SCAN binds monovalent Cu in halides too weakly against divalent Cu and the metal, by 0.3 to 0.5 eV for each Cu atom in our tests against measurement. So it makes the real CuCl, CuBr and CuI unstable, and halides with less Cu too stable.", "Without a U, r²SCAN+rVV10 can turn an insulating oxide or halide with moments into a metal.", "r²SCAN+rVV10 can give a metal moments that are too large, or that the real one lacks, and can choose the wrong order."], "caution": "Some of these results are doubtful; see the notes after them.", "structure": {"cell": {"a": 5.515, "c": 5.918}, "sites": [["Cu", "2e", 0.5, 0, 0], ["Au", "1b", 0.5, 0.5, 0.5], ["Br", "4n", 0.2306, 0.2306, 0.2376]], "relaxed_in": "r²SCAN+rVV10", "starting_structure": "a calculated one from the Alexandria database"}, "values": {"magnetic_order": "antiferromagnetic", "kind_of_order_is_decided_in_this_method": false, "net_moment_μB_per_formula_unit": 0.0, "site_moments_μB": {"Cu": [0.14, -0.14]}, "list_of_orders": [{"order": "no moments", "energy_meV_per_magnetic_atom": -0.2}, {"order": "parallel spins", "energy_meV_per_magnetic_atom": 0}, {"order": "the ground state's order (spins opposed in all of the Cu–Cu pairs at 5.92 Å)", "energy_meV_per_magnetic_atom": 2.3}]}, "ground_state": {"method": "r²SCAN+rVV10", "program": "dft", "energy_above_hull_meV_per_atom": 133}, "notes_on_the_results": {"notes": ["By their coarse meshes of k-points, the list's energies can be several meV off.", "The magnetic order is undecided, since the lowest states are too close to rank with confidence. The values are for one of them. Spins are parallel out to 5.52 Å, and opposed in all of the Cu–Cu pairs at 5.92 Å and in all at 7.09 Å. The spins form alternating (001) layers, 5.9 Å apart.", "This is the lowest state found from eight collinear starts. The list's distances and energies, per Cu, are from rougher runs with fewer k-points, on the structure relaxed from parallel spins. With the full k-points, and relaxed only where that promised a gain, this state lies 1.3 meV per Cu below the state without moments. Relaxing this order promised next to no gain, so its structure is the one to which the parallel start relaxed."]}}